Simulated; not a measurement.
{"series": "Planar faults in wurtzite GaP", "what_changes": "the fault or slip", "about": "These values are gathered from the members' own records, and the series may have further members that aren't given here. A pair of members is compared in the methods that have both. The methods disagree on it if two put it in opposite orders, each by more than any stated margin, and it's otherwise too close to tell if one is within that margin. Signs are counted likewise. A percentage is null where the mean size is within the margin. Agreement between methods doesn't show that they're right.", "quantities": [{"quantity": "the fault's energy, in mJ/m²", "methods_and_checks": [{"for": ["I1 stacking fault on (0 0 0 1)", "I2 stacking fault on (0 0 0 1)", "I3 (T2) stacking fault on (0 0 0 1)", "extrinsic stacking fault on (0 0 0 1)", "inclusion of four cubically stacked layers on (0 0 0 1)"], "about": "r²SCAN relaxed a member in the DFT code, with plane waves and PAW, and any other functional is a single point on that structure, scaled to its own volume but for HSE06 and TASK. Against measured intrinsic, I2 and single Shockley faults in 20 semiconductors, the median error was 10% (6 mJ/m²) in r²SCAN, 11% in HSE06, 18% in PBEsol and 29% in LDA. r²SCAN missed by a factor of 1.7 to 4.6 in ZnO, where it was low, and in GaN, InN, BeO, ZnS and ZnSe, where it was high. Other stackings' energies weren't checked."}, {"for": ["inversion domain boundary of Holt's type on (1 0 -1 0)", "inversion domain boundary of the type IDB* on (1 0 -1 0)", "inversion domain boundary of the type IDB* on (1 1 -2 0)", "prismatic stacking fault on (1 1 -2 0), with a shift of 1/2[1 -1 0 1]"], "about": "r²SCAN relaxed a member in the DFT code, with plane waves and PAW, and any other functional is a single point on that structure, scaled to its own volume but for HSE06 and TASK. Boundaries of this sort haven't been checked against measurements."}], "members": [{"member": "I1 stacking fault on (0 0 0 1)", "r2SCAN": -27.4, "HSE06": -23.2, "PBEsol": -24.4, "LDA": -26.7}, {"member": "I2 stacking fault on (0 0 0 1)", "r2SCAN": -52.1, "HSE06": -44.0, "PBEsol": -45.6, "LDA": -49.7}, {"member": "I3 (T2) stacking fault on (0 0 0 1)", "r2SCAN": -55.0, "HSE06": -46.6, "PBEsol": -49.0, "LDA": -53.7}, {"member": "extrinsic stacking fault on (0 0 0 1)", "r2SCAN": -76.4, "HSE06": -64.3, "PBEsol": -66.1, "LDA": -71.8}, {"member": "inclusion of four cubically stacked layers on (0 0 0 1)", "r2SCAN": -101.0, "HSE06": -84.3, "PBEsol": -86.5, "LDA": -93.9}, {"member": "inversion domain boundary of Holt's type on (1 0 -1 0)", "r2SCAN": 547.0, "HSE06": 555.0, "PBEsol": 473.0, "LDA": 472.0}, {"member": "inversion domain boundary of the type IDB* on (1 0 -1 0)", "r2SCAN": 251.0, "HSE06": 245.0, "PBEsol": 240.0, "LDA": 260.0}, {"member": "inversion domain boundary of the type IDB* on (1 1 -2 0)", "r2SCAN": 297.0, "HSE06": 289.0, "PBEsol": 283.0, "LDA": 306.0}, {"member": "prismatic stacking fault on (1 1 -2 0), with a shift of 1/2[1 -1 0 1]", "r2SCAN": 546.0, "HSE06": 523.0, "PBEsol": 499.0, "LDA": 539.0}], "agreement": {"margin": 2.0, "all methods": {"on_each_member's_sign": {"agree": 9, "disagree": 0}, "on_each_pair's_order": {"agree": 35, "disagree": 1}}, "HSE06 against r2SCAN": {"on_each_member's_sign": {"agree": 9, "disagree": 0}, "on_each_pair's_order": {"agree": 35, "disagree": 0, "too_close_to_tell": 1}, "mean_difference": 2.28, "mean_absolute_difference_as_percent_of_the_mean_size": 4.8, "mean_absolute_difference_in_changes_between_members_as_percent_of_their_mean_size": 4.6}, "PBEsol against r2SCAN": {"on_each_member's_sign": {"agree": 9, "disagree": 0}, "on_each_pair's_order": {"agree": 35, "disagree": 0, "too_close_to_tell": 1}, "mean_difference": -11.7, "mean_absolute_difference_as_percent_of_the_mean_size": 9.5, "mean_absolute_difference_in_changes_between_members_as_percent_of_their_mean_size": 10.7}, "LDA against r2SCAN": {"on_each_member's_sign": {"agree": 9, "disagree": 0}, "on_each_pair's_order": {"agree": 35, "disagree": 0, "too_close_to_tell": 1}, "mean_difference": -5.32, "mean_absolute_difference_as_percent_of_the_mean_size": 5.9, "mean_absolute_difference_in_changes_between_members_as_percent_of_their_mean_size": 7.3}}}, {"quantity": "the narrowing of the gap in the repeated cell, in eV", "methods_and_checks": ["Repeating the fault confines an edge that it doesn't bind, which lessens a narrowing or makes it negative. A lone fault has no such part. r²SCAN relaxed a member in the DFT code, with plane waves and PAW, and any other functional is a single point on that structure, scaled to its own volume but for HSE06 and TASK. Against 12 measured falls of an exciton's energy at stacking faults, HSE06's narrowing had a median error of 23% (0.03 eV). It was within 15% for six of seven faults in 4H-SiC and 78% too large for the (4,1) fault, and 31 to 52% too small in GaN, ZnO and GaAs. Other boundaries' levels weren't checked. Cells half as long again moved five narrowings by 0.02 eV (14%) on average, and more than doubled 3C-SiC's, which is polar."], "members": [{"member": "I1 stacking fault on (0 0 0 1)", "HSE06": -0.015, "r2SCAN": -0.014, "TASK": -0.014}, {"member": "I2 stacking fault on (0 0 0 1)", "HSE06": -0.006, "r2SCAN": -0.012, "TASK": 0.013}, {"member": "I3 (T2) stacking fault on (0 0 0 1)", "HSE06": 0.005, "r2SCAN": 0.0, "TASK": 0.028}, {"member": "extrinsic stacking fault on (0 0 0 1)", "HSE06": -0.008, "r2SCAN": -0.016, "TASK": 0.017}, {"member": "inclusion of four cubically stacked layers on (0 0 0 1)", "HSE06": -0.024, "r2SCAN": -0.022, "TASK": -0.023}, {"member": "inversion domain boundary of Holt's type on (1 0 -1 0)", "HSE06": 0.424, "r2SCAN": 0.391, "TASK": 0.455}, {"member": "inversion domain boundary of the type IDB* on (1 0 -1 0)", "HSE06": -0.004, "r2SCAN": -0.002, "TASK": 0.038}, {"member": "inversion domain boundary of the type IDB* on (1 1 -2 0)", "HSE06": -0.004, "r2SCAN": 0.0, "TASK": 0.019}, {"member": "prismatic stacking fault on (1 1 -2 0), with a shift of 1/2[1 -1 0 1]", "HSE06": 0.065, "r2SCAN": 0.068, "TASK": 0.146}], "agreement": {"margin": 0.01, "all methods": {"on_each_member's_sign": {"agree": 4, "disagree": 2, "too_close_to_tell": 3}, "on_each_pair's_order": {"agree": 23, "disagree": 0, "too_close_to_tell": 13}}, "r2SCAN against HSE06": {"on_each_member's_sign": {"agree": 4, "disagree": 0, "too_close_to_tell": 5}, "on_each_pair's_order": {"agree": 23, "disagree": 0, "too_close_to_tell": 13}, "mean_difference": -0.00444, "mean_absolute_difference_as_percent_of_the_mean_size": 11.5, "mean_absolute_difference_in_changes_between_members_as_percent_of_their_mean_size": 9.9}, "TASK against HSE06": {"on_each_member's_sign": {"agree": 4, "disagree": 0, "too_close_to_tell": 5}, "on_each_pair's_order": {"agree": 25, "disagree": 0, "too_close_to_tell": 11}, "mean_difference": 0.0273, "mean_absolute_difference_as_percent_of_the_mean_size": 44.3, "mean_absolute_difference_in_changes_between_members_as_percent_of_their_mean_size": 22.8}}}]}